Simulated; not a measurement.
{"step": "Ni(Cp)* + H* → Ni* + CpH*", "abbreviations": {"CpH": "cyclopentadiene, C5H6", "Cp": "cyclopentadienyl, C5H5"}, "face": "Ni(111)", "about": "Part of a network of reactions for the thermal atomic layer deposition of Ni on itself. The slab was cut from the crystal at rev-vdW-DF2's lattice (a = 3.497 Å), and is 6.1 Å thick, with its lowest 50% of atoms held. It's a magnet in rev-vdW-DF2, with up to 0.7 μB on an atom, and the learned potentials that proposed its structures take no spin. In rev-vdW-DF2's tests of this slab with Cl, CO and an adatom, a finer k-mesh than the energies' moved an energy of adsorption by up to 0.01 eV (0.8%), a wider cell (where the site was the same) by 0.007 eV (0.4%), and more held layers by 0.01 eV (0.6%), where the percentages are of those energies' mean size. r²SCAN+rVV10 makes the clean slab a stronger magnet than rev-vdW-DF2 does (0.81 μB an atom against 0.65), and can stand apart on it: counted from CH₄ and H₂, it puts a C atom 0.48 eV higher, against at most 0.13 on the pure metals without spin.", "method": "Plane-wave PAW DFT in our DFT code. rev-vdW-DF2 made the structures and vibrations, from starts that learned potentials proposed, and r²SCAN+rVV10, optB88-vdW and RPBE are single points on those structures. optB88-vdW is close kin to rev-vdW-DF2, so their agreement shows little, and RPBE has no dispersion, so it binds large fragments too weakly. A star marks what is adsorbed. Each fragment is alone in its cell on a clean face, where a film that grows is crowded and rough. Energies are electronic, with no zero-point energy unless they say so. The slab is Ni64, with its lowest 32 atoms held, in a cell of 0.85 nm² by 22.5 Å, with a dipole correction. Its k-mesh is 2×2 shifted for structures and 3×3 shifted for energies, which are extrapolated from a Gaussian smearing of 0.2 eV. Each energy had a search for lower electronic states. rev-vdW-DF2's also tested for a magnet, and the other methods have spin only where it found one. Wavenumbers are with the slab held still, so by the reduced mass the stretch of a bond to one of its atoms is too low, by up to about half where that atom is much the lighter. Reactants and products are each at their lowest found, and apart, from runs that aren't among those timed here. Atoms count as bonded within 1.22 times the sum of their covalent radii plus 0.1 Å, and hollows of different stacking aren't told apart.", "search": "The learned potential PET-MAD began 192 scans, and refined the lowest. Another learned potential climbed from 32 copies of the lowest tops. DFT tried 3 of the lowest paths, and a lower one may exist. Moves between sites and conformers are taken to be faster than the step. One calculator jumped between all these structures, which is the likely cause of any warning on its trajectory's energy. This is a second and harder search, whose top is given in place of the first one's.", "known_errors": ["Against 15 barriers of small molecules on Ru, Rh, Ir and NiAl, derived from measurements (three are those of functionals that match molecular beams, one of them RPBE), the mean absolute error was 0.41 eV (46% of the mean size) in rev-vdW-DF2, 0.50 (55%) in r²SCAN+rVV10, 0.35 (39%) in optB88-vdW and 0.16 (18%) in RPBE. On average rev-vdW-DF2 put the 7 from the gas 0.56 eV (77%) too low, the 5 splittings on the surface 0.29 eV (31%) too low and the 3 recombinations 0.28 eV (22%) too high. In rev-vdW-DF2, 29 differences between them of over 0.2 eV (0.87 on average) were 58% off, and 86% had the right sign. So rev-vdW-DF2 missed our pass mark (0.2 eV and 25%, with differences under 50% off and 85% right in sign). RPBE met it. Trends between faces are barely tested. No measured case had a halogen, a precursor or a large ligand, or was on Mo or a silicide.", "In all 26 whole reactions that were checked against tabulated enthalpies (of metal halides, carbonyls and RuO₄), all four methods put the way from the gaseous precursor to the film too far uphill, by a mean 1.6 to 1.9 eV a molecule (47% to 57% of the mean size). Their spread doesn't show this error, and how it's shared among the steps is unknown.", "A random 162 steps were searched again on PET-MAD alone, about three times as hard and from another seed. In rev-vdW-DF2 its top was over 0.1 eV lower (about 14% of a typical barrier) in 24, and that much higher in 11. Only 10 of the lower ones were converged saddles that lead to the products, and those were at most 0.5 eV lower.", "As a test of the program alone, VASP made r²SCAN+rVV10 single points on the same structures for 1099 steps of smaller fragments without spin. Its barriers differed from our DFT code's by a mean 0.004 eV (0.6% of their mean size), and by at most 0.03."], "outcome": "The top is a saddle that was converged on DFT's forces, with a negative curvature along its mode. DFT relaxations from its two sides gave the structures before and after it. Those could stop at 0.05 eV/Å, so either may be a shelf and no true minimum. It's the highest point of a path of several stages, not all of which DFT followed.", "top_above_the_reactants_eV": {"rev-vdW-DF2": 1.16, "r²SCAN+rVV10": 1.33, "optB88-vdW": 1.33, "RPBE": 1.93, "range": "0.77 eV, 54% of their mean size (0.17 eV without RPBE)"}, "reaction_energy_eV": {"rev-vdW-DF2": 0.79, "r²SCAN+rVV10": 0.9, "optB88-vdW": 0.8, "RPBE": 1.31, "range": "0.52 eV, 55% of their mean size (0.11 eV without RPBE)", "signs": "agree"}, "rates": {"about": "By transition-state theory, at kT/h over the highest in free energy of the top and the two sides, with no tunnelling, diffusion or count of equivalent paths. Where two fragments meet, a constant is per site, and is to be multiplied by both coverages. The adsorbate's atoms vibrate harmonically on a rigid slab, with imaginary modes and those under 50 cm⁻¹ raised to that, which understates the entropy of what is loosely bound.", "°C": [200, 300, 400], "forward": {"rev-vdW-DF2_zero_point_change_to_the_top_eV": -0.13, "rev-vdW-DF2_prefactor_over_the_top_at_300_°C_per_s": "8.3e+11", "log10_rate_constant_per_s": {"rev-vdW-DF2": [0.9, 2.9, 4.3], "r²SCAN+rVV10": [-0.9, 1.4, 3.0], "optB88-vdW": [-0.9, 1.4, 3.0], "RPBE": [-7.2, -3.8, -1.5], "range": [8.1, 6.7, 5.8], "range_without_RPBE": [1.8, 1.5, 1.3]}}, "backward": {"rev-vdW-DF2_zero_point_change_to_the_top_eV": -0.18, "rev-vdW-DF2_prefactor_over_the_top_at_300_°C_per_s": "3.6e+12", "log10_rate_constant_per_s": {"rev-vdW-DF2": [10.4, 10.9, 11.2], "r²SCAN+rVV10": [9.9, 10.4, 10.8], "optB88-vdW": [8.8, 9.5, 10.0], "RPBE": [7.9, 8.8, 9.4], "range": [2.5, 2.1, 1.8], "range_without_RPBE": [1.6, 1.4, 1.2]}}}, "in_rev-vdW-DF2": {"apart": {"Ni(Cp)*": "Ni to 3 Ni", "H*": "H to 3 Ni", "Ni*": "Ni to 3 Ni", "CpH*": "C to 1 Ni (×4)"}, "along_the_path": {"before": {"eV_against_the_top_on_the_structures_mesh": -0.91, "parting_Ni1–C6_Å": 1.94, "forming_C10–H12_Å": 3.28, "bonded": "Ni to 4 Ni; C to 1 Ni (×5); H to 3 Ni"}, "top": {"eV_against_the_top_on_the_structures_mesh": 0.0, "parting_Ni1–C6_Å": 1.95, "forming_C10–H12_Å": 1.43, "bonded": "Ni to 4 Ni; C to 1 Ni (×5); H to 1 Ni"}, "after": {"eV_against_the_top_on_the_structures_mesh": -0.25, "parting_Ni1–C6_Å": 1.93, "forming_C10–H12_Å": 1.11, "bonded": "Ni to 3 Ni; C to 1 Ni (×4)"}}, "at_the_top": {"bonds_to_the_slab_Å": {"Ni1–Ni(s)": [2.26, 2.26, 2.6, 2.71], "C2–Ni(s)": [2.13], "C4–Ni(s)": [2.0], "C6–Ni(s)": [2.21], "C8–Ni(s)": [2.03], "C10–Ni(s)": [2.06], "H12–Ni(s)": [1.56]}, "own_bonds_Å": {"C2–C4": 1.45, "Ni1–C6": 1.95, "C4–C6": 1.48, "Ni1–H7": 1.77, "C6–H7": 1.16, "C6–C8": 1.46, "C2–C10": 1.5, "C8–C10": 1.5}, "bader_charge_e": -0.3, "bader_charges_e": {"Ni1": 0.14, "C2": -0.15, "C4": -0.1, "C6": -0.18, "C8": -0.12, "C10": -0.1}, "work_function_eV": {"clean": 5.33, "with_it": 4.05}, "d_band_centre_of_the_bonded_atoms_when_clean_eV": -1.46, "moment_of_the_cell_μB": {"clean": 41.45, "with_it": 40.23}, "largest_move_of_a_slab_atom_Å": 0.25, "wavenumbers_cm-1": "874i 72 84 115 148 206 219 286 318 361 526 564 631 723 739 757 813 850 859 914 932 971 1000 1028 1074 1164 1200 1229 1282 1308 1718 2367 2947 3011 3068 3080", "structure_Å": "Ni1 0.00 0.00 1.77; C2 2.37 3.43 1.93; H3 3.29 3.92 2.26; C4 2.17 2.01 2.09; H5 2.92 1.34 2.51; C6 0.71 1.74 2.25; H7 0.38 1.07 3.13; C8 0.03 3.03 2.11; H9 -0.95 3.20 2.56; C10 1.05 4.12 2.10; H11 1.02 4.82 2.95; H12 0.67 5.24 1.31; Ni(s) -1.33 0.14 -0.06; Ni(s) -0.01 -1.95 0.06; Ni(s) 1.30 0.12 -0.08; Ni(s) -0.08 2.24 0.24; Ni(s) 2.51 2.28 0.14; Ni(s) 1.22 4.45 0.08"}}, "run_times": ["a search for a fragment's poses with the learned potential PET-MAD (75 atoms): 1,856 s on 16 vCPUs (Intel Xeon).", "a search for a step's saddles with the learned potential PET-MAD (76 atoms): 7,484 s on 16 vCPUs (AMD EPYC).", "rev-vdW-DF2 search for a saddle and its ends in our DFT code, with the learned potential PET-MAD choosing the steps (76 atoms): 2,367 s on 16 vCPUs (Intel Xeon).", "rev-vdW-DF2 relaxation of a slab in our DFT code (64 atoms): 78 s on 16 vCPUs (AMD EPYC).", "rev-vdW-DF2 single point on a slab in our DFT code, with a search for lower electronic states, 3 runs (64 to 76 atoms): 145 to 212 s each on 16 vCPUs (AMD EPYC, Intel Xeon).", "r²SCAN+rVV10 single point on a slab in our DFT code, with a search for lower electronic states, 2 runs (64 to 76 atoms): 482 to 550 s each on 16 vCPUs (AMD EPYC, Intel Xeon).", "optB88-vdW single point on a slab in our DFT code, with a search for lower electronic states, 2 runs (64 to 76 atoms): 158 to 531 s each on 16 vCPUs (AMD EPYC, Intel Xeon).", "RPBE single point on a slab in our DFT code, with a search for lower electronic states, 2 runs (64 to 76 atoms): 112 to 316 s each on 16 vCPUs (AMD EPYC, Intel Xeon).", "searches for saddles and their ends with a learned potential, and not DFT (76 atoms): 19 s on one shared H100.", "rev-vdW-DF2 force constants of an adsorbate by finite differences in our DFT code, 2 runs (76 atoms): 692 to 795 s each on 16 vCPUs (AMD EPYC)."]}